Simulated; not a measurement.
{"formula": "Ca3V2Si4O14", "space_group": "C2/c", "property": "magnetic ground state among collinear orders", "method": {"name": "r²SCAN+U (U = 1 eV on V)", "program": "dft", "known_error": "On oxides and halides with a U in our tests, it told rightly whether a magnet has a net moment or is an antiferromagnet in 158 of 184, missed measured ordered moments by 0.3 μB on average, and gave an order to 10 of 11 that really have none. Its competing phases and elements may have used any of our builds. Put on one zero, their energies agreed within 0.13 meV per atom in nine of ten, but about one magnetic run in fifty ended in another state."}, "notes": ["The moments are spins alone, and a site's is that within a sphere whose radius is about 0.4 of its atom's shortest bond.", "A label such as V1 counts that element's sites, in the structure's order.", "In our tests on oxides, the gap in r²SCAN with a U missed measured ones by 0.5 eV on average, and was about as often too wide as too narrow."], "caution": "Some of these results are doubtful; see the notes after them.", "structure": {"cell": {"a": 17.017, "b": 7.638, "c": 10.045, "beta": 124.01}, "sites": [["Ca", "4e", 0, 0.3463, 0.25], ["Ca", "8f", 0.2016, 0.0323, 0.4641], ["V", "4a", 0, 0, 0], ["V", "4e", 0, 0.8009, 0.25], ["Si", "8f", 0.1265, 0.3398, 0.6476], ["Si", "8f", 0.1746, 0.2915, 0.1516], ["O", "8f", 0.0547, 0.4056, 0.6913], ["O", "8f", 0.0724, 0.0291, 0.7266], ["O", "8f", 0.0846, 0.2014, 0.5003], ["O", "8f", 0.098, 0.1695, 0.0047], ["O", "8f", 0.1652, 0.4958, 0.0889], ["O", "8f", 0.1815, 0.2888, 0.3168], ["O", "8f", 0.2235, 0.2734, 0.8192]], "relaxed_in": "r²SCAN+U (U = 1 eV on V)", "starting_structure": "a calculated one from the Materials Project"}, "values": {"magnetic_order": "ferrimagnetic", "kind_of_order_is_decided_in_this_method": true, "net_moment_μB_per_formula_unit": 0.0, "site_moments_μB": {"V1": 1.46, "V2": -1.45}, "list_of_orders": [{"order": "parallel spins", "energy_meV_per_magnetic_atom": 0}, {"order": "spins opposed in none of the V1–V2 pairs at 2.95 Å, all at 6.62 Å and half of the V2–V2 pairs at 7.07 Å", "energy_meV_per_magnetic_atom": 0.0}, {"order": "spins opposed in none of the V1–V2 pairs at 2.95 Å, none at 6.62 Å and all of the V2–V2 pairs at 7.07 Å", "energy_meV_per_magnetic_atom": 0.0}, {"order": "the ground state's order (spins opposed in all of the V1–V2 pairs at 2.95 Å, all at 6.62 Å and none of the V2–V2 pairs at 7.07 Å)", "energy_meV_per_magnetic_atom": 7.5}]}, "ground_state": {"method": "r²SCAN+U", "program": "dft", "energy_above_hull_meV_per_atom": 44}, "notes_on_the_results": {"notes": ["By their coarse meshes of k-points, the list's energies can be several meV off.", "Its opposed V moments are equal, as in an antiferromagnet, and it counts as ferrimagnetic only because no symmetry relates their sites. Spins are opposed in all of the V1–V2 pairs at 2.94 Å.", "This is the lowest state found from 13 collinear starts. The list's distances and energies, per V, are from rougher runs with fewer k-points, on the structure relaxed from parallel spins. With the two compared states relaxed and with the full k-points, this state lies 6.7 meV per V below parallel spins. The list leaves out further states, from +3.9 up.", "This order ends lower than in the list, after a relaxation that shifts atoms by up to 0.05 Å.", "The electrons with a U may settle in several states, and this is the lowest that a search found in this cell."]}}